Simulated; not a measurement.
{"formula": "Sc2PdIn", "space_group": "P4/mmm", "property": "plasma frequency and Fermi velocity", "method": {"name": "r²SCAN", "program": "The DFT code and BoltzTraP2 26.3.1", "known_error": "In our tests on 28 metals, its plasma frequencies missed the measured ones by 13% in the median and were mostly too high, most of all in the magnets Fe and FeSn, at 1.7 and 2.6 times the measured."}, "notes": ["BoltzTraP2 interpolated the bands from 594 irreducible k-points. The sums over the Fermi surface are at 300 K, without spin–orbit coupling. The plasma frequency is Drude's, unscreened. All electrons are taken to have one mean free path λ, which isn't calculated. Correlations that make electrons heavier are left out."], "caution": "The crystal's structure or ground state is in some doubt; see the notes after the results.", "structure": {"cell": {"a": 4.778, "c": 3.522}, "sites": [["Sc", "2e", 0, 0.5, 0.5], ["Pd", "1a", 0, 0, 0], ["In", "1c", 0.5, 0.5, 0]], "relaxed_in": "r²SCAN", "starting_structure": "a calculated one from the Alexandria database"}, "values": {"plasma_frequency_eV": 4.42, "rms_fermi_velocity_1e5_m_per_s": 5.09, "resistivity_times_mean_free_path_1e-16_ohm_m2": 13.4, "lowest_plasma_frequency_eV": 4.31, "highest_plasma_frequency_eV": 4.65, "resistivity_times_mean_free_path_along_best_axis_1e-16_ohm_m2": 12.0, "resistivity_times_mean_free_path_along_worst_axis_1e-16_ohm_m2": 14.3}, "ground_state": {"method": "r²SCAN", "program": "dft", "energy_above_hull_meV_per_atom": 87, "magnetic_order": "none"}, "notes_on_the_results": {"notes": ["The plasma frequency is 4.31 eV in the ab plane and 4.65 along c, with a root mean square of 4.42. On their own k-mesh, these sums have 0.58 states per eV and atom at the Fermi level.", "The resistivity times λ is 14.3 × 10⁻¹⁶ Ω m² in the ab plane and 12.0 along c, with a harmonic mean of 13.4.", "The remaining notes are on the crystal's structure and ground state.", "Another structure of this formula, one from Alexandria in space group P4/mmm too but with its atoms arranged differently, lies 57 meV per atom below the crystal."]}, "run_times": {"this_property": ["r²SCAN single point with band energies, 5 runs (4 atoms, 512 k-points): from 7 s (bands at 250 k-points) to 26 s (bands at 320 k-points) on 4 vCPUs (Intel Xeon), summing to 65 s.", "BoltzTraP2, band interpolation and Boltzmann transport, 3 runs (4 atoms, 5 bands): from 7 s (100 irreducible k-points) to 8 s (594 irreducible k-points) on 4 vCPUs (AMD EPYC), summing to 23 s.", "Together these used 5.9 vCPU-minutes."]}}